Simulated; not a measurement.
{"formula": "CaCuP2O7", "space_group": "P2_1/c", "property": "surface energy and band edges", "of": {"face": "(0 0 1)", "termination": "O, with Ca at 0.12 Å beneath it as cut"}, "method": {"name": "r²SCAN on a slab, with HSE06 for the band edges that are marked so", "program": "dft", "known_error": "Magnets with a gap are untested, and on ten faces of other crystals ionisation energies were on average 0.8 eV too low in r²SCAN and 0.4 eV off in HSE06, and up to 1.7 and 1.1 too low."}, "notes": ["The slab was started in the crystal's magnetic order, and no other was tried at the face.", "The band edges are the crystal's own, and leave out the face's states in the gap.", "The moments are sizes, for each element's outermost atoms, however deep those lie. Each is within a sphere whose radius is about 0.4 of its atom's shortest bond, so a change in that bond at the face changes the value by that alone.", "The cut breaks 19.0 Ca–O (2.39 to 2.87 Å) and 4.8 Cu–O (2.03 Å) bonds per nm², for the two new faces together.", "The slab's atoms weren't shaken in DFT, so any distortion that orders the orbitals at the face may have been missed. In our tests with a U on six faces whose ions have a choice of orbitals, shaking lowered two surface energies, by 12 and 23%.", "The slab is bare and stoichiometric. A learned potential (PET-OMat) chose its cut and starting positions, from which r²SCAN relaxed it, with its middle held. A reconstruction may have been missed.", "The remaining notes are on the crystal's structure and ground state.", "r²SCAN can choose the wrong magnetic order, or give one to a crystal that really has none."], "caution": "Some of these results are doubtful; see the notes after them.", "values": {"surface_energy_J_per_m2": 0.83, "ionisation_energy_eV": 6.77, "electron_affinity_eV": 5.2, "ionisation_energy_hse06_eV": 8.31, "electron_affinity_hse06_eV": 4.01, "gap_at_face_eV": 1.24, "filled_surface_states_above_valence_top_eV": 0.17, "empty_surface_states_below_conduction_bottom_eV": 0.16, "tensile_surface_stress_averaged_over_directions_N_per_m": 0.0, "outer_atoms_move_out_from_slab_middle_A": {"O": -0.42}, "moment_within_spheres_of_topmost_atoms_μB": {"Cu": 0.7}, "their_moment_within_spheres_in_the_crystal_μB": {"Cu": 0.72}}, "structure": {"cell": {"a": 5.233, "b": 8.035, "c": 13.256, "beta": 111.72}, "sites": [["Ca", "4e", 0.0126, 0.1786, 0.2242], ["Cu", "4e", 0.3163, 0.64, 0.6109], ["P", "4e", 0.3265, 0.2011, 0.0148], ["P", "4e", 0.4108, 0.0277, 0.6643], ["O", "4e", 0.1158, 0.1851, 0.9018], ["O", "4e", 0.1782, 0.0434, 0.7054], ["O", "4e", 0.2517, 0.1021, 0.0995], ["O", "4e", 0.3108, 0.1059, 0.5455], ["O", "4e", 0.3303, 0.6229, 0.7657], ["O", "4e", 0.3738, 0.6653, 0.4716], ["O", "4e", 0.498, 0.6496, 0.1547]], "relaxed_in": "r²SCAN", "starting_structure": "a measured one from the Crystallography Open Database", "slab": {"atoms": 88, "thickness_A": 24.6, "surface_cell": {"a": 5.23, "b": 8.04, "gamma": 90.0}}}, "ground_state": {"method": "r²SCAN", "program": "dft", "energy_above_hull_meV_per_atom": 0, "magnetic_order": "antiferromagnetic"}, "notes_on_the_results": {"notes": ["Relaxing moves O atoms by up to 1.2 Å, so the values are of a face that has rearranged, and may no longer end as it was cut.", "Another cut of this face gives 0.92 J/m².", "The remaining notes are on the crystal's structure and ground state.", "Learned potentials relaxed some other structures of this formula and put them higher, and DFT didn't calculate them, so one may still be lower.", "Without a U, the gap in r²SCAN of a compound with moments on an open d shell can be several times too narrow."]}, "run_times": {"this_property": ["The learned potential PET-OMat, first guess at the structure, which DFT may not use (44 atoms): 13 s on 4 vCPUs (AMD EPYC).", "The learned potential PET-OMat, screening and relaxations of candidate slabs, 4 runs: from 2.6 min (at most 96 atoms, 1 face) to 21 min (at most 200 atoms, 11 faces) on 16 vCPUs (AMD EPYC), summing to 32 min.", "r²SCAN relaxation in a fixed cell, 9 runs (spin-polarised, cell with vacuum): from 43 s (44 atoms, 8 k-points, 6 steps) to 7.3 min (132 atoms, 21 k-points, 9 steps) on 16 vCPUs (AMD EPYC), summing to 28 min.", "r²SCAN single point, 16 runs (spin-polarised): from 16 s (44 atoms, 24 k-points) to 9.6 min (132 atoms, 55 k-points, cell with vacuum) on 16 vCPUs (AMD EPYC), summing to 36 min.", "r²SCAN single point with band energies, 5 runs (spin-polarised): from 18 s (44 atoms, 16 k-points, bands at 1 k-point) to 15 min (220 atoms, 6 k-points, bands at 17 k-points, cell with vacuum) on 16 vCPUs (AMD EPYC), summing to 37 min.", "HSE06 single point with band energies (44 atoms, 16 k-points, bands at 1 k-point, spin-polarised): 68 s on 32 vCPUs (AMD EPYC).", "HSE06 single point, 4 runs (spin-polarised, cell with vacuum): from 1.8 min (44 atoms, 6 k-points) to 22 min (88 atoms, 8 k-points) on 16 vCPUs (AMD EPYC), summing to 32 min.", "Together these used 45 vCPU-hours.", "These runs were for 4 cuts of its faces together."]}}